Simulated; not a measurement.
{"formula": "La2PuN4", "space_group": "Pbam", "property": "magnetic ground state among collinear orders", "method": {"name": "r²SCAN", "program": "dft", "known_error": "On compounds of Ce, Yb and the actinides in our tests, it told rightly whether a magnet has a net moment or is an antiferromagnet in 29 of 41, and gave moments to 30 of 43 that have no magnetic order."}, "notes": ["The moments are spins alone, and a site's is that within a sphere whose radius is about 0.4 of its atom's shortest bond.", "A label such as N1 counts that element's sites, in the structure's order.", "The values with spin–orbit coupling rest on a further run, with no atom moved and the spins started along c. All the others leave it out. A small change in an actinide's spin doesn't show that the coupling matters little.", "A partly filled 5f shell has several states in r²SCAN, and a calculation can end in one that is up to 0.1 eV per atom above the lowest, with another gap and another ranking of the magnetic orders.", "The moments on plutonium are the spins alone, without the orbital moment, which opposes the spin and is usually as large or larger. The real moments on plutonium, and their order, may be quite different, or they may vanish.", "The fillings of the 5f orbitals in these states weren't compared, so some of the difference between them may not be a coupling of the spins.", "r²SCAN puts the filled 5f levels of plutonium too high and the empty ones too low, so the real gap may be much wider than r²SCAN's."], "caution": "Some of these results are doubtful; see the notes after them.", "structure": {"cell": {"a": 6.137, "b": 10.038, "c": 3.64}, "sites": [["La", "4g", 0.0695, 0.3244, 0], ["Pu", "2b", 0, 0, 0.5], ["N", "4g", 0.2275, 0.0474, 0], ["N", "4h", 0.1289, 0.8205, 0.5]], "relaxed_in": "r²SCAN", "starting_structure": "a calculated one from the Alexandria database"}, "values": {"magnetic_order": "antiferromagnetic", "kind_of_order_is_decided_in_this_method": true, "net_moment_μB_per_formula_unit": 0.0, "site_moments_μB": {"Pu": [2.06, -2.06], "N1": [0.12, -0.12], "N2": [0.12, -0.12]}, "with_spin_orbit": {"sizes_of_spin_moments_μB": {"Pu": 1.86}}, "without_it_on_the_same_k_points": {"sizes_of_spin_moments_μB": {"Pu": 2.06}}, "list_of_orders": [{"order": "the ground state's order (spins opposed in none of the Pu–Pu pairs at 3.64 Å, half at 5.89 Å and all at 6.12 Å)", "energy_meV_per_magnetic_atom": -25}, {"order": "spins opposed in none of the Pu–Pu pairs at 3.64 Å, all at 5.89 Å and none at 6.12 Å", "energy_meV_per_magnetic_atom": -25}, {"order": "spins opposed in none of the Pu–Pu pairs at 3.64 Å, half at 5.89 Å and none at 6.12 Å", "energy_meV_per_magnetic_atom": -25}, {"order": "parallel spins", "energy_meV_per_magnetic_atom": 0}, {"order": "spins opposed in all of the Pu–Pu pairs at 3.64 Å, half at 5.89 Å and all at 6.12 Å", "energy_meV_per_magnetic_atom": 30}]}, "ground_state": {"method": "r²SCAN", "program": "dft", "energy_above_hull_meV_per_atom": 0}, "notes_on_the_results": {"notes": ["By their coarse meshes of k-points, the list's energies can be several meV off.", "Spins are parallel out to 3.64 Å, and opposed in half of the Pu–Pu pairs at 5.88 Å and in all at 6.14 Å. The spins form (100) layers 3.1 Å apart, two up and two down.", "This is the lowest state found from nine collinear starts. The list's distances and energies, per Pu, are from rougher runs with fewer k-points, on the structure relaxed from parallel spins. With the two compared states relaxed and with the full k-points, this state lies 28 meV per Pu below parallel spins. The list leaves out further states, from +30 up."]}}